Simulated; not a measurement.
{"formula": "Hf2ON2", "space_group": "P1", "property": "point defect", "of": {"defect": "O on N's site", "site": ["N", "1a", 0.9758, 0.2032, 0.9232]}, "method": {"name": "r²SCAN supercell at one k-point, searched from several starting structures in PBEsol, relaxed in VASP, given its energies by single points in our DFT code, corrected for its size, and set against HSE06's band edges", "program": "VASP 6.6.1 for the supercells' structures, with our DFT code for their energies, our DFT code for the band edges and the permittivity, and pydefect 0.10.1 for the correction", "known_error": "This sort of defect wasn't checked systematically, but donors' levels deeper than 0.1 eV were 0.4 eV from measured ones on average, and anion vacancies' 0.6 eV; formation energies were 0.5 eV off for Schottky and Frenkel pairs, nearly all in halides, and a like calculation of neutral oxygen vacancies was 0.8 eV off. All those tests but the oxygen vacancies' had VASP's energies for the supercells, and not our DFT code's. The cells weren't relaxed again in our DFT code, which would usually change the energies only slightly."}, "notes": ["Charges from +1 to −1 were calculated, in a supercell of 80 atoms whose images lie 10.0 Å apart. There, at one mean-value k-point, away from Γ, VASP relaxed 13 defect structures with PBEsol, and then, with r²SCAN, the best at each charge that the defect held. A relaxation stops, often at its first step in the second functional, once it is predicted to gain under 4 meV more in the first or 8 meV in the second, and that gain is counted. One that runs out of steps may have up to 50 meV left. The size correction (after Kumagai and Oba) uses a static permittivity of 23 to 25 by axis. Of three sites it is on the one that is lowest at a charge of +1, by 0.08 and 0.17 eV in PBEsol. Its other charges were started only there, and on another site its levels may differ. Of the 16 sites that N has, only three were calculated.", "The remaining notes are on the crystal's structure and ground state.", "The gap in r²SCAN is typically 20 to 30% too narrow, by our tests."], "caution": "Some of these results are doubtful; see the notes after them.", "values": {"host_band_gap_eV": 3.17, "stable_charges": [1], "further_charges_may_be_stable": true, "transition_levels": [], "formation_energy_with_fermi_level_at_valence_band_top_eV": {"+1": -2.01}, "formation_energy_with_fermi_level_in_mid_gap_eV": -0.42, "growth_for_these_energies": {"favours_the_defect": "most", "chemical_potentials_from_elements_at_0_K_eV": {"O": -4.6, "N": -1.5}, "in_equilibrium_with": ["solid Hf₃O₃N₂ from our own calculations", "solid Hf₇N₈ from OQMD"]}, "opposite_growth": {"chemical_potentials_from_elements_at_0_K_eV": {"O": -4.28, "N": -1.03}, "in_equilibrium_with": ["N₂ gas at 1000 K and 1 bar", "solid Hf₃N₄ from the Materials Project"], "adds_to_formation_energy_eV": 0.16}}, "structure": {"cell": {"a": 8.689, "b": 8.705, "c": 8.704, "alpha": 109.6, "beta": 109.45, "gamma": 109.24}, "sites": [["Hf", "1a", 0, 0, 0], ["Hf", "1a", 0.0036, 0.509, 0.5024], ["Hf", "1a", 0.0485, 0.2622, 0.7332], ["Hf", "1a", 0.2193, 0.4714, 0.1884], ["Hf", "1a", 0.2426, 0.21, 0.4716], ["Hf", "1a", 0.2614, 0.7278, 0.9696], ["Hf", "1a", 0.2842, 0.9717, 0.7633], ["Hf", "1a", 0.4716, 0.1842, 0.2251], ["Hf", "1a", 0.4976, 0.427, 0.9391], ["Hf", "1a", 0.5028, 0.9376, 0.4332], ["Hf", "1a", 0.5329, 0.755, 0.7152], ["Hf", "1a", 0.7135, 0.4679, 0.6879], ["Hf", "1a", 0.7543, 0.712, 0.4826], ["Hf", "1a", 0.7638, 0.2411, 0.983], ["Hf", "1a", 0.7929, 0.9817, 0.2628], ["Hf", "1a", 0.966, 0.6921, 0.2267], ["O", "1a", 0.2181, 0.737, 0.2147], ["O", "1a", 0.2675, 0.2728, 0.2509], ["O", "1a", 0.4764, 0.4942, 0.7071], ["O", "1a", 0.5198, 0.995, 0.7045], ["O", "1a", 0.7063, 0.6915, 0.2039], ["O", "1a", 0.7351, 0.9845, 0.0087], ["O", "1a", 0.7841, 0.9939, 0.5165], ["O", "1a", 0.9798, 0.4867, 0.7519], ["N", "1a", 0.0088, 0.2545, 0.4631], ["N", "1a", 0.023, 0.7732, 0.5079], ["N", "1a", 0.0232, 0.9498, 0.2317], ["N", "1a", 0.2067, 0.9504, 0.9643], ["N", "1a", 0.2442, 0.1803, 0.7019], ["N", "1a", 0.2885, 0.71, 0.7361], ["N", "1a", 0.2988, 0.4987, 0.9874], ["N", "1a", 0.4777, 0.6789, 0.4401], ["N", "1a", 0.4879, 0.1847, 0.4888], ["N", "1a", 0.5248, 0.9567, 0.2013], ["N", "1a", 0.5279, 0.2348, 0.0209], ["N", "1a", 0.7202, 0.4496, 0.4306], ["N", "1a", 0.7634, 0.4649, 0.9413], ["N", "1a", 0.7921, 0.7531, 0.7483], ["N", "1a", 0.9758, 0.2032, 0.9232], ["N", "1a", 0.9959, 0.4529, 0.2464]], "relaxed_in": "r²SCAN", "starting_structure": "a calculated one from the Materials Project"}, "ground_state": {"method": "r²SCAN", "program": "our DFT code", "energy_above_hull_meV_per_atom": 0, "magnetic_order": "none"}, "notes_on_the_results": {"notes": ["Aligned by the mean electrostatic potential, HSE06's valence-band top lies 0.46 eV below r²SCAN's, and its conduction-band bottom 0.25 eV above r²SCAN's, whose gap is 2.45 eV with the supercell's settings. These values leave out spin–orbit coupling, which hardly changes the ground state's gap. Unless it is said below, a deep level stays put while those edges move, so its depth changes by that edge's shift.", "The formation energies and levels are from single points in our DFT code with r²SCAN, at the same k-point, on the structures that VASP relaxed: the perfect cell's and the defect's at charges of +1 and −1. The elements' energies are our DFT code's too, as the chemical potentials are. The structures, the spins and the orbitals that decide which states count are VASP's. So are r²SCAN's own gap and band edges above.", "At a charge of +1, it has 4 Hf at 2.16 to 2.34 Å, where N had 4 Hf at 2.11 to 2.27 Å. At a charge of −1, it has 4 Hf at 2.11 to 2.31 Å, where N had 4 Hf at 2.11 to 2.27 Å.", "At a charge of −1 the extra electrons spread widely from each of the search's usual starting structures that settled in PBEsol, whose conduction band lies too low. So four distorted starting structures were relaxed again at a k-point where that band lies 0.54 eV higher. The lowest structure that kept those electrons localised was relaxed in r²SCAN at the usual k-point, and kept them there too.", "At a charge of −1, but for the move of the conduction-band bottom to HSE06's, electrons are bound hardly more deeply than in the perfect crystal, if at all, and may lie on the host. So that charge isn't counted. Whether a charge more negative than +1 is stable isn't known, since that turns on an energy that this method can't give.", "These numbers aren't settled, and are only for information. With the Fermi level at the valence-band top, the formation energy came out at 4.18 eV at a charge of −1. Counted from the valence-band top, the runs put the level (+1/−1) at 3.09 eV.", "N₂ and O₂ are taken as no richer than at 1000 K and 1 bar, and all else is at 0 K. With the Fermi level less than 2.01 eV above the valence-band top its energy is below zero, so it would form until it had pushed the Fermi level back.", "Only the nearest neighbours are listed, so longer bonds may be left out. HSE06 often makes so wide a gap too narrow, by a few tenths of an eV or, in the widest, by over 2 eV, so levels may lie further from one edge or both than is given, and one just inside the true gap may be missed. The edges' error also passes into the formation energies of charged states, and of those with a shallow or localised carrier.", "Another form of this crystal is 2 meV per atom lower, so this one may be unstable to a distortion that this supercell can't hold."]}, "run_times": {"this_property": ["Our DFT code, r²SCAN single point (40 atoms, 3×3×3 k-mesh): 23 s on 16 vCPUs (AMD EPYC).", "Our DFT code, HSE06 single point with band energies (40 atoms, 3×3×3 k-mesh, bands at 1 k-point): 13 min on 32 vCPUs (Intel Xeon).", "Our DFT code, r²SCAN single point with band energies (40 atoms, 48 k-points, bands at 4 k-points): 51 s on 16 vCPUs (AMD EPYC).", "Our DFT code, r²SCAN DFPT Γ-point phonons, permittivity and Born charges with their ground state (40 atoms, 3×3×3 k-mesh, further k-points of its own for the field's response): 11 min on 16 vCPUs (AMD EPYC).", "pydefect, finite-size charge corrections, 13 runs: 2 to 3 s each on 4 vCPUs, summing to 30 s.", "Our DFT code, r²SCAN single point, 3 runs (80 atoms, 1 k-point): from 28 s to 2.1 min (both of those: charged cell) on 4 vCPUs (Intel Xeon), summing to 3.2 min.", "Its runs, timed or not, include those on the perfect crystal, and any on an element, but not those behind its hull of competing phases."]}}